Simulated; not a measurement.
{"formula": "Cs2AlF5", "space_group": "Pmn2_1", "property": "elastic stiffness", "method": {"name": "r²SCAN, from the stresses under strains of about 1% with the atoms relaxed, at 0 K", "program": "dft", "known_error": "In our tests of r²SCAN on semiconductors and insulators without moments, the bulk modulus was typically 6% from the measured one (167 crystals), and the shear modulus 4%, mostly too high (57)."}, "notes": ["The constants are the independent ones, in Voigt's notation, with x along a and y in the plane of a and b.", "The first three moduli are a polycrystal's, as Hill's means of Reuss's and Voigt's bounds, and they give the sound speeds and the Debye temperature. The hydrostatic bulk modulus is a single crystal's, in the limit of zero pressure. The minimum conductivity is Cahill's estimate of what vibrations alone would carry in the same solid fully disordered, at high temperature, and isn't the crystal's.", "An elastically stable crystal can still have unstable vibrations.", "The remaining notes are on the crystal's structure and ground state.", "The gap of a halide in r²SCAN is typically 25 to 35% too narrow, by our tests."], "structure": {"cell": {"a": 6.323, "b": 12.727, "c": 11.46}, "sites": [["Cs", "2a", 0, 0.0096, 0], ["Cs", "2a", 0, 0.2343, 0.3303], ["Cs", "2a", 0, 0.3537, 0.9554], ["Cs", "2a", 0, 0.5618, 0.682], ["Cs", "2a", 0, 0.6644, 0.0372], ["Cs", "2a", 0, 0.819, 0.3317], ["Al", "2a", 0, 0.0899, 0.6649], ["Al", "2a", 0, 0.5281, 0.3241], ["Al", "2a", 0, 0.8775, 0.6716], ["F", "2a", 0, 0.1574, 0.7973], ["F", "2a", 0, 0.4408, 0.1973], ["F", "2a", 0, 0.6184, 0.4459], ["F", "2a", 0, 0.8122, 0.8059], ["F", "2a", 0, 0.9809, 0.5493], ["F", "4b", 0.1867, 0.9849, 0.7282], ["F", "4b", 0.209, 0.1539, 0.5965], ["F", "4b", 0.2031, 0.6089, 0.2559], ["F", "4b", 0.2101, 0.8105, 0.607], ["F", "4b", 0.2032, 0.4479, 0.3924]], "relaxed_in": "r²SCAN", "starting_structure": "a measured one from the Crystallography Open Database"}, "values": {"bulk_modulus_GPa": 24.9, "shear_modulus_GPa": 10.5, "young_modulus_GPa": 27.6, "poisson_ratio": 0.31, "elastically_stable": true, "elastic_constants_GPa": {"C11": 43.2, "C12": 16.0, "C13": 20.9, "C22": 37.2, "C23": 16.7, "C33": 37.5, "C44": 8.5, "C55": 10.9, "C66": 12.3}, "density_g_per_cm3": 4.19, "hydrostatic_bulk_modulus_GPa": 24.7, "bulk_modulus_bounds_GPa": [24.7, 25.0], "shear_modulus_bounds_GPa": [10.4, 10.6], "universal_anisotropy_index": 0.13, "bulk_over_shear_modulus": 2.37, "young_moduli_along_x_y_z_GPa": [30.0, 28.3, 24.8], "linear_compressibilities_along_x_y_z_per_TPa": [10.6, 16.3, 13.5], "longitudinal_sound_speed_km_per_s": 3.05, "transverse_sound_speed_km_per_s": 1.58, "mean_sound_speed_km_per_s": 1.77, "debye_temperature_K": 197, "minimum_lattice_thermal_conductivity_W_per_m_K": 0.48}, "ground_state": {"method": "r²SCAN", "program": "dft", "energy_above_hull_meV_per_atom": 0, "magnetic_order": "none"}, "run_times": {"this_property": ["r²SCAN relaxation in a fixed cell for the elastic constants, 7 runs (48 atoms, 24 k-points): from 19 s (2 steps) to 2.6 min (6 steps) on 16 vCPUs, summing to 10 min."]}}